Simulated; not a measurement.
{"formula": "Rb2Co2O3", "space_group": "Pnma", "property": "infrared spectrum", "method": {"name": "r²SCAN+U (U = 2.3 eV on Co), from the harmonic vibrations at Γ and the Born charges, with those charges from Berry phases, and with the electronic permittivity in HSE06", "program": "dft", "known_error": "In our tests of r²SCAN on 200 measured infrared and Raman lines of 41 crystals, half of the frequencies were within 1.6% and nine in ten within 7%, soft ones worst, but no intensity was compared with a measurement; none of those tests was on a magnet."}, "notes": ["In our tests HSE06's electronic permittivity was 5% below the measured one in MnO, and 7 to 25% below PBEsol+U's in four oxides.", "By symmetry, the optical modes are 13Ag + 8B1g + 13B2g + 8B3g, seen in Raman spectra alone; 12B1u + 7B2u + 12B3u, seen in infrared spectra alone; and 8Au, seen in neither.", "Only a few kinds of bond are examined in naming a mode's motion, so it may also stretch others.", "The lines are at their harmonic, transverse frequencies, and a negative one is imaginary. Stability away from Γ wasn't calculated. Intensities are areas, averaged over directions and for a mole of the formula as it's written. A relative one has the largest as 100, and is null where symmetry forbids the line. Brackets give the direction of the field that is absorbed. Only the main shares of the kinetic energy are given.", "The remaining notes are on the crystal's structure and ground state.", "In our tests on oxides, the gap in r²SCAN with a U missed measured ones by 0.5 eV on average, and was about as often too wide as too narrow.", "r²SCAN+U can choose the wrong magnetic order, or give one to a crystal that really has none."], "caution": "The crystal's structure or ground state is in some doubt; see the notes after the results.", "values": {"infrared_active_lines": 31, "strongest_line_cm-1": null, "as_calculated_for_the_unstable_structure": {"strongest_line_cm-1": 586, "its_intensity_km_per_mol": 1813, "total_intensity_km_per_mol": 3896, "highest_polar_longitudinal_frequency_cm-1": 764, "lines": [{"frequency_cm-1": -152, "symmetry": "B2u (∥ b)", "relative_intensity": 37, "raman_active": false, "kinetic_energy": "O 72%, Co 26%"}, {"frequency_cm-1": -143, "symmetry": "B3g", "relative_intensity": null, "raman_active": true, "kinetic_energy": "O 68%, Co 31%"}, {"frequency_cm-1": -142, "symmetry": "Au", "relative_intensity": null, "raman_active": false, "kinetic_energy": "O 64%, Co 34%"}, {"frequency_cm-1": -131, "symmetry": "B1g", "relative_intensity": null, "raman_active": true, "kinetic_energy": "O 58%, Co 41%"}, {"frequency_cm-1": 21, "symmetry": "Au", "relative_intensity": null, "raman_active": false, "kinetic_energy": "Rb 64%, Co 23%"}, {"frequency_cm-1": 39, "symmetry": "B3g", "relative_intensity": null, "raman_active": true, "kinetic_energy": "Rb 39%, Co 38%, O 23%"}, {"frequency_cm-1": 40, "symmetry": "Ag", "relative_intensity": null, "raman_active": true, "kinetic_energy": "Rb 42%, Co 41%, O 18%"}, {"frequency_cm-1": 44, "symmetry": "B2u (∥ b)", "relative_intensity": 0, "raman_active": false, "kinetic_energy": "Rb 70%, O 25%"}, {"frequency_cm-1": 50, "symmetry": "B3u (∥ a)", "relative_intensity": 0, "raman_active": false, "kinetic_energy": "Rb 69%, Co 16%"}, {"frequency_cm-1": 53, "symmetry": "B1g", "relative_intensity": null, "raman_active": true, "kinetic_energy": "Rb 64%, O 21%, Co 15%"}, {"frequency_cm-1": 56, "symmetry": "Ag", "relative_intensity": null, "raman_active": true, "kinetic_energy": "Rb 73%, Co 17%"}, {"frequency_cm-1": 56, "symmetry": "Au", "relative_intensity": null, "raman_active": false, "kinetic_energy": "Rb 68%, O 21%"}, {"frequency_cm-1": 58, "symmetry": "B1u (∥ c)", "relative_intensity": 0, "raman_active": false, "kinetic_energy": "Rb 62%, Co 22%, O 16%"}, {"frequency_cm-1": 68, "symmetry": "B2g", "relative_intensity": null, "raman_active": true, "kinetic_energy": "Rb 96%"}, {"frequency_cm-1": 70, "symmetry": "Ag", "relative_intensity": null, "raman_active": true, "kinetic_energy": "Rb 84%"}, {"frequency_cm-1": 74, "symmetry": "B3u (∥ a)", "relative_intensity": 0, "raman_active": false, "kinetic_energy": "Rb 88%"}, {"frequency_cm-1": 75, "symmetry": "B2g", "relative_intensity": null, "raman_active": true, "kinetic_energy": "Rb 60%, Co 27%"}, {"frequency_cm-1": 75, "symmetry": "B3g", "relative_intensity": null, "raman_active": true, "kinetic_energy": "Rb 80%"}, {"frequency_cm-1": 75, "symmetry": "B1g", "relative_intensity": null, "raman_active": true, "kinetic_energy": "Rb 77%"}, {"frequency_cm-1": 82, "symmetry": "B1u (∥ c)", "relative_intensity": 0, "raman_active": false, "kinetic_energy": "Rb 80%, Co 15%"}, {"frequency_cm-1": 82, "symmetry": "B1u (∥ c)", "relative_intensity": 0, "raman_active": false, "kinetic_energy": "Rb 85%"}, {"frequency_cm-1": 83, "symmetry": "B2g", "relative_intensity": null, "raman_active": true, "kinetic_energy": "Rb 78%, Co 17%"}, {"frequency_cm-1": 84, "symmetry": "B3u (∥ a)", "relative_intensity": 0, "raman_active": false, "kinetic_energy": "Rb 80%"}, {"frequency_cm-1": 85, "symmetry": "B1g", "relative_intensity": null, "raman_active": true, "kinetic_energy": "O 45%, Co 31%, Rb 24%"}, {"frequency_cm-1": 86, "symmetry": "Ag", "relative_intensity": null, "raman_active": true, "kinetic_energy": "Rb 76%, Co 18%"}, {"frequency_cm-1": 89, "symmetry": "B2g", "relative_intensity": null, "raman_active": true, "kinetic_energy": "Rb 65%, Co 24%"}, {"frequency_cm-1": 93, "symmetry": "Au", "relative_intensity": null, "raman_active": false, "kinetic_energy": "O 40%, Rb 37%, Co 23%"}, {"frequency_cm-1": 96, "symmetry": "B2u (∥ b)", "relative_intensity": 2, "raman_active": false, "kinetic_energy": "Rb 50%, Co 32%, O 18%"}, {"frequency_cm-1": 99, "symmetry": "B3g", "relative_intensity": null, "raman_active": true, "kinetic_energy": "Rb 48%, O 29%, Co 23%"}, {"frequency_cm-1": 102, "symmetry": "B2u (∥ b)", "relative_intensity": 0, "raman_active": false, "kinetic_energy": "O 76%, Rb 23%"}, {"frequency_cm-1": 103, "symmetry": "B3g", "relative_intensity": null, "raman_active": true, "kinetic_energy": "O 71%, Rb 26%"}, {"frequency_cm-1": 103, "symmetry": "B2g", "relative_intensity": null, "raman_active": true, "kinetic_energy": "Rb 55%, Co 39%"}, {"frequency_cm-1": 108, "symmetry": "B1u (∥ c)", "relative_intensity": 2, "raman_active": false, "kinetic_energy": "Rb 58%, Co 30%"}, {"frequency_cm-1": 111, "symmetry": "B3u (∥ a)", "relative_intensity": 3, "raman_active": false, "kinetic_energy": "Co 46%, Rb 41%"}, {"frequency_cm-1": 112, "symmetry": "Ag", "relative_intensity": null, "raman_active": true, "kinetic_energy": "Rb 75%, Co 17%"}, {"frequency_cm-1": 112, "symmetry": "Au", "relative_intensity": null, "raman_active": false, "kinetic_energy": "O 53%, Rb 28%, Co 19%"}, {"frequency_cm-1": 121, "symmetry": "B1g", "relative_intensity": null, "raman_active": true, "kinetic_energy": "O 55%, Rb 30%, Co 15%"}, {"frequency_cm-1": 122, "symmetry": "B2g", "relative_intensity": null, "raman_active": true, "kinetic_energy": "Co 41%, O 30%, Rb 29%"}, {"frequency_cm-1": 125, "symmetry": "Ag", "relative_intensity": null, "raman_active": true, "kinetic_energy": "Co 54%, Rb 34%"}, {"frequency_cm-1": 127, "symmetry": "B1u (∥ c)", "relative_intensity": 0, "raman_active": false, "kinetic_energy": "Co 47%, Rb 40%"}, {"frequency_cm-1": 129, "symmetry": "B3u (∥ a)", "relative_intensity": 0, "raman_active": false, "kinetic_energy": "Rb 53%, Co 26%, O 21%"}, {"frequency_cm-1": 134, "symmetry": "B2u (∥ b)", "relative_intensity": 6, "raman_active": false, "kinetic_energy": "O 67%, Co 28%"}, {"frequency_cm-1": 137, "symmetry": "B3g", "relative_intensity": null, "raman_active": true, "kinetic_energy": "O 65%, Co 29%"}, {"frequency_cm-1": 138, "symmetry": "B1u (∥ c)", "relative_intensity": 0, "raman_active": false, "kinetic_energy": "Co 83%, Rb 16%"}, {"frequency_cm-1": 139, "symmetry": "Ag", "relative_intensity": null, "raman_active": true, "kinetic_energy": "Co 77%"}, {"frequency_cm-1": 143, "symmetry": "B2g", "relative_intensity": null, "raman_active": true, "kinetic_energy": "Co 85%"}, {"frequency_cm-1": 145, "symmetry": "B3u (∥ a)", "relative_intensity": 0, "raman_active": false, "kinetic_energy": "Co 85%"}, {"frequency_cm-1": 167, "symmetry": "Au", "relative_intensity": null, "raman_active": false, "kinetic_energy": "O 81%, Co 19%"}, {"frequency_cm-1": 173, "symmetry": "B1g", "relative_intensity": null, "raman_active": true, "kinetic_energy": "O 79%, Co 17%"}, {"frequency_cm-1": 174, "symmetry": "B3u (∥ a)", "relative_intensity": 0, "raman_active": false, "kinetic_energy": "Co 76%, O 20%"}, {"frequency_cm-1": 175, "symmetry": "B2g", "relative_intensity": null, "raman_active": true, "kinetic_energy": "Co 78%, O 19%"}, {"frequency_cm-1": 180, "symmetry": "Ag", "relative_intensity": null, "raman_active": true, "kinetic_energy": "Co 77%, O 21%"}, {"frequency_cm-1": 182, "symmetry": "B1u (∥ c)", "relative_intensity": 0, "raman_active": false, "kinetic_energy": "Co 72%, O 22%"}, {"frequency_cm-1": 222, "symmetry": "Ag", "relative_intensity": null, "raman_active": true, "kinetic_energy": "O 86%"}, {"frequency_cm-1": 228, "symmetry": "B1u (∥ c)", "relative_intensity": 7, "raman_active": false, "kinetic_energy": "O 83%, Co 16%"}, {"frequency_cm-1": 243, "symmetry": "B2g", "relative_intensity": null, "raman_active": true, "kinetic_energy": "O 85%"}, {"frequency_cm-1": 249, "symmetry": "B3u (∥ a)", "relative_intensity": 0, "raman_active": false, "kinetic_energy": "O 75%, Co 23%"}, {"frequency_cm-1": 335, "symmetry": "B3u (∥ a)", "relative_intensity": 4, "raman_active": false, "kinetic_energy": "O 74%, Co 26%"}, {"frequency_cm-1": 339, "symmetry": "B2u (∥ b)", "relative_intensity": 0, "raman_active": false, "kinetic_energy": "Co 61%, O 39%"}, {"frequency_cm-1": 341, "symmetry": "B3g", "relative_intensity": null, "raman_active": true, "kinetic_energy": "Co 60%, O 39%"}, {"frequency_cm-1": 342, "symmetry": "Au", "relative_intensity": null, "raman_active": false, "kinetic_energy": "Co 60%, O 39%"}, {"frequency_cm-1": 343, "symmetry": "B1g", "relative_intensity": null, "raman_active": true, "kinetic_energy": "Co 60%, O 40%"}, {"frequency_cm-1": 351, "symmetry": "B2g", "relative_intensity": null, "raman_active": true, "kinetic_energy": "O 75%, Co 25%"}, {"frequency_cm-1": 356, "symmetry": "Ag", "relative_intensity": null, "raman_active": true, "kinetic_energy": "O 79%, Co 21%"}, {"frequency_cm-1": 359, "symmetry": "B1u (∥ c)", "relative_intensity": 0, "raman_active": false, "kinetic_energy": "O 76%, Co 22%"}, {"frequency_cm-1": 474, "symmetry": "B3u (∥ a)", "relative_intensity": 3, "raman_active": false, "kinetic_energy": "O 79%, Co 21%", "motion": "stretches Co–O"}, {"frequency_cm-1": 475, "symmetry": "Ag", "relative_intensity": null, "raman_active": true, "kinetic_energy": "O 74%, Co 26%", "motion": "stretches Co–O"}, {"frequency_cm-1": 478, "symmetry": "B1u (∥ c)", "relative_intensity": 15, "raman_active": false, "kinetic_energy": "O 75%, Co 25%", "motion": "stretches Co–O"}, {"frequency_cm-1": 480, "symmetry": "B2g", "relative_intensity": null, "raman_active": true, "kinetic_energy": "O 80%, Co 20%", "motion": "stretches Co–O"}, {"frequency_cm-1": 586, "symmetry": "B3g", "relative_intensity": null, "raman_active": true, "kinetic_energy": "O 90%", "motion": "stretches Co–O"}, {"frequency_cm-1": 586, "symmetry": "B2u (∥ b)", "relative_intensity": 100, "raman_active": false, "kinetic_energy": "O 90%", "motion": "stretches Co–O"}, {"frequency_cm-1": 586, "symmetry": "B1g", "relative_intensity": null, "raman_active": true, "kinetic_energy": "O 89%", "motion": "stretches Co–O"}, {"frequency_cm-1": 587, "symmetry": "Au", "relative_intensity": null, "raman_active": false, "kinetic_energy": "O 89%", "motion": "stretches Co–O"}, {"frequency_cm-1": 598, "symmetry": "B1u (∥ c)", "relative_intensity": 6, "raman_active": false, "kinetic_energy": "O 80%, Co 20%", "motion": "stretches Co–O"}, {"frequency_cm-1": 601, "symmetry": "Ag", "relative_intensity": null, "raman_active": true, "kinetic_energy": "O 79%, Co 21%", "motion": "stretches Co–O"}, {"frequency_cm-1": 606, "symmetry": "B3u (∥ a)", "relative_intensity": 9, "raman_active": false, "kinetic_energy": "O 82%, Co 18%", "motion": "stretches Co–O"}, {"frequency_cm-1": 618, "symmetry": "B2g", "relative_intensity": null, "raman_active": true, "kinetic_energy": "O 82%, Co 18%", "motion": "stretches Co–O"}, {"frequency_cm-1": 728, "symmetry": "Ag", "relative_intensity": null, "raman_active": true, "kinetic_energy": "O 95%", "motion": "stretches Co–O"}, {"frequency_cm-1": 729, "symmetry": "B1u (∥ c)", "relative_intensity": 12, "raman_active": false, "kinetic_energy": "O 95%", "motion": "stretches Co–O"}, {"frequency_cm-1": 761, "symmetry": "B3u (∥ a)", "relative_intensity": 2, "raman_active": false, "kinetic_energy": "O 92%", "motion": "stretches Co–O"}, {"frequency_cm-1": 762, "symmetry": "B2g", "relative_intensity": null, "raman_active": true, "kinetic_energy": "O 91%", "motion": "stretches Co–O"}]}}, "structure": {"cell": {"a": 11.846, "b": 6.072, "c": 7.937}, "sites": [["Rb", "4c", 0.0607, 0.25, 0.1232], ["Rb", "4c", 0.38, 0.25, 0.9985], ["Co", "4c", 0.1473, 0.25, 0.7251], ["Co", "4c", 0.2674, 0.25, 0.4053], ["O", "4c", 0.1236, 0.25, 0.4862], ["O", "8d", 0.1448, -0.0103, 0.8385]], "relaxed_in": "r²SCAN+U (U = 2.3 eV on Co)", "starting_structure": "a measured one from the Crystallography Open Database"}, "ground_state": {"method": "r²SCAN+U", "program": "dft", "energy_above_hull_meV_per_atom": 17, "magnetic_order": "ferrimagnetic"}, "notes_on_the_results": {"notes": ["No line or strength counts as a value, since the structure is unstable.", "The Born charges, as means over directions and each element's atoms, are 1.20 for Rb, 1.92 for Co and −2.08 for O. A line's dipole needn't follow from the mean Born charges, since their principal values run from 1.00 to 1.54 for Rb, from −0.20 to 4.25 for Co and from −4.19 to −1.05 for O.", "An imaginary frequency means that in r²SCAN+U the crystal would distort along that vibration. Moving the atoms along the vibration at 152i cm⁻¹ would lower the space group to Pna2_1.", "The remaining notes are on the crystal's structure and ground state.", "Learned potentials relaxed some other structures of this formula and put them higher, and DFT didn't calculate them, so one may still be lower.", "Its opposed Co moments are equal, as in an antiferromagnet, and it counts as ferrimagnetic only because no symmetry relates their sites."]}, "run_times": {"this_property": ["r²SCAN+U finite-difference Γ-point phonons with their ground state (28 atoms, 36 k-points, spin-polarised): 19 min on 16 vCPUs (Intel Xeon).", "r²SCAN+U single point with Berry-phase polarisation, 27 runs (28 atoms, 60 k-points, spin-polarised): 34 s to 3.8 min each on 16 vCPUs, summing to 51 min.", "HSE06 single point (28 atoms, 12 k-points, spin-polarised): 10 min on 16 vCPUs (Intel Xeon).", "HSE06 DFPT permittivity and Born charges with their ground state (28 atoms, 12 k-points, further k-points of its own for the field's response, spin-polarised): 15 min on 32 vCPUs (Intel Xeon).", "Together these used 29 vCPU-hours."]}}